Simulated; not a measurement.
{"formula": "BiAl(BO3)2", "space_group": "C2", "property": "electronic permittivity and Born charges", "method": {"name": "HSE06 perturbation theory, with the ions held, on the structure from r²SCAN", "program": "dft", "known_error": "In our tests of HSE06 on 19 crystals without moments, the electronic permittivity was typically 2% from the measured one, and at worst 35% too low."}, "notes": ["The indices and the reflectance, at normal incidence, hold well below the gap and above the vibrations, and the polarisability is by Clausius and Mossotti's relation. A single permittivity is a mean over directions, and the single index and the reflectance follow from the mean electronic permittivity. The principal indices are listed lowest first, and the birefringence is their spread.", "Tensors have x along a and y in the plane of a and b, and a Born tensor is that of the atom at its site's listed position, with a row for each direction of the field. An element's sites are numbered in the structure's order.", "The structure's stability wasn't tested in HSE06.", "The values leave out spin–orbit coupling.", "The remaining notes are on the crystal's structure and ground state.", "With spin–orbit coupling a gap in r²SCAN is usually too narrow, so it needn't be nearer the real one than the gap without."], "structure": {"cell": {"a": 7.521, "b": 5.416, "c": 6.883, "beta": 105.89}, "sites": [["Bi", "2a", 0, 0, 0], ["Al", "2b", 0, 0.7325, 0.5], ["B", "4c", 0.2474, 0.5785, 0.2807], ["O", "4c", 0.1011, 0.9245, 0.7102], ["O", "4c", 0.1571, 0.5525, 0.4228], ["O", "4c", 0.2059, 0.7332, 0.1169]], "relaxed_in": "r²SCAN", "starting_structure": "a calculated one, made by putting other elements into a structure from the Materials Project or the Crystallography Open Database and relaxing it with the learned potential PET-OMat"}, "values": {"electronic_permittivity": 2.88, "refractive_index": 1.7, "principal_refractive_indices": [1.644, 1.658, 1.785], "birefringence": 0.141, "reflectance_below_the_gap": 0.067, "electronic_polarisability_Å3_per_formula_unit": 12.4, "electronic_permittivity_tensor": [[3.07, 0, -0.2], [0, 2.7, 0], [-0.2, 0, 2.87]], "born_charges_e": [{"site": "Bi", "mean": 3.84, "tensor": [[4.6, 0, -0.8], [0, 3.3, 0], [-0.49, 0, 3.62]]}, {"site": "Al", "mean": 2.92, "tensor": [[2.82, 0, -0.14], [0, 2.61, 0], [-0.23, 0, 3.32]]}, {"site": "B", "mean": 2.18, "tensor": [[2.31, -0.92, -0.2], [-0.59, 1.84, -0.78], [-0.88, -0.64, 2.38]]}, {"site": "O1", "mean": -2.0, "tensor": [[-2.23, -0.68, 0.39], [-0.72, -1.59, -0.41], [0.41, -0.62, -2.18]]}, {"site": "O2", "mean": -1.73, "tensor": [[-2.03, 0.35, 0.66], [0.32, -1.25, 0], [0.93, -0.05, -1.9]]}, {"site": "O3", "mean": -1.83, "tensor": [[-1.76, 1.1, -0.39], [0.72, -1.95, 0.88], [-0.1, 0.94, -1.77]]}]}, "ground_state": {"method": "r²SCAN", "program": "dft", "energy_above_hull_meV_per_atom": 26, "magnetic_order": "none"}, "notes_on_the_results": {"notes": ["The remaining notes are on the crystal's structure and ground state.", "Without spin–orbit coupling, a wide gap in r²SCAN of an oxide of Bi is typically within about 10% of the measured edge of absorption."]}, "run_times": {"this_property": ["HSE06 single point (10 atoms, 24 k-points): 8 s on 16 vCPUs (AMD EPYC).", "HSE06 DFPT permittivity and Born charges with their ground state (10 atoms, 24 k-points, further k-points of its own for the field's response): 31 s on 16 vCPUs (AMD EPYC).", "Together these used 10 vCPU-minutes."]}}